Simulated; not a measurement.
{"formula": "Ni6AsTe2", "space_group": "I4mm", "property": "plasma frequency and Fermi velocity", "method": {"name": "r²SCAN", "program": "The DFT code and BoltzTraP2 26.3.1", "known_error": "In our tests on 28 metals, its plasma frequencies missed the measured ones by 13% in the median and were mostly too high, most of all in the magnets Fe and FeSn, at 1.7 and 2.6 times the measured."}, "notes": ["BoltzTraP2 interpolated the bands from 157 irreducible k-points. The sums over the Fermi surface are at 300 K, without spin–orbit coupling. The plasma frequency is Drude's, unscreened. All electrons are taken to have one mean free path λ, which isn't calculated. Correlations that make electrons heavier are left out."], "values": {"plasma_frequency_eV": 4.02, "rms_fermi_velocity_1e5_m_per_s": 3.95, "resistivity_times_mean_free_path_1e-16_ohm_m2": 12.3, "lowest_plasma_frequency_eV": 1.93, "highest_plasma_frequency_eV": 4.73, "resistivity_times_mean_free_path_along_best_axis_1e-16_ohm_m2": 8.93, "resistivity_times_mean_free_path_along_worst_axis_1e-16_ohm_m2": 49.4}, "structure": {"cell": {"a": 3.782, "c": 18.285}, "sites": [["Ni", "2a", 0, 0, 0], ["Ni", "2a", 0, 0, 0.3118], ["Ni", "4b", 0, 0.5, 0.0857], ["Ni", "4b", 0, 0.5, 0.4135], ["As", "2a", 0, 0, 0.4991], ["Te", "2a", 0, 0, 0.1739], ["Te", "2a", 0, 0, 0.8186]], "relaxed_in": "r²SCAN", "starting_structure": "a calculated one, made by putting other elements into a structure from the Materials Project or the Crystallography Open Database and relaxing it with the learned potential PET-OMat"}, "ground_state": {"method": "r²SCAN", "program": "dft", "energy_above_hull_meV_per_atom": 53, "magnetic_order": "none"}, "notes_on_the_results": {"notes": ["The plasma frequency is 4.73 eV in the ab plane and 1.93 along c, with a root mean square of 4.02. On their own k-mesh, these sums have 0.58 states per eV and atom at the Fermi level.", "The resistivity times λ is 8.93 × 10⁻¹⁶ Ω m² in the ab plane and 49.4 along c, with a harmonic mean of 12.3."]}, "run_times": {"this_property": ["r²SCAN single point with band energies (9 atoms, 512 k-points, bands at 65 k-points): 29 s on 4 vCPUs (Intel Xeon).", "r²SCAN single point with band energies, 2 runs (9 atoms, 512 k-points): 13 s (bands at 157 k-points) and 23 s (bands at 320 k-points) on 16 vCPUs (AMD EPYC).", "BoltzTraP2, band interpolation and Boltzmann transport, 2 runs (9 atoms, 7 bands): 4 s (65 irreducible k-points) and 4 s (157 irreducible k-points) on 4 vCPUs (AMD EPYC).", "Together these used 12 vCPU-minutes."]}}